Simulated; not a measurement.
{"material": "amorphous SiO₂/largely crystalline HfO₂ with an oxide layer of 75% La and 25% Sm", "family": "dipole layers between amorphous silica and largely crystalline hafnia", "design": {"dopant": "La", "codopant": "Sm", "share": 25}, "added_cations_1e14_per_cm2": {"La": 5.44, "Sm": 1.81}, "method": "Learned potentials made this structure. NEP89 quenched the two films, and PET-MAD relaxed them, and then, with every mass set to 25 u, melted the middle of the stack at 5000 K, held it at 3200 K for 4.5 ps, cooled it to 1400 K in 9 ps and then to 100 K, and relaxed it. r²SCAN in our DFT code at 500 eV (PAW, Γ point, dipole correction) then relaxed it for up to 12 steps, towards 0.12 eV/Å. Atoms tagged 0 stayed where the potentials put them, and those tagged 2 moved as one body. The undoped stacks' and crystalline oxides' values were calculated beforehand in our DFT code, with the same PAW files. A threshold shift is the vacuum step of a blank, which is the same stack with a layer of HfO₂, less this stack's. The learned potential is poor for open 4f shells, so it melted Y in place of Sm, and only the DFT relaxation tells the two apart. There Sm is trivalent, with its 4f electrons held in the core, so their levels are left out of the gap.", "check_against_measurements": "This method missed its check: for six elements, differences between mean shifts were 0.32 V off, where 0.25 was allowed and predicting no change gives 0.44. That supports a large change's direction, and not its size. The other quantities are unchecked. No measured shift was compared for Sm.", "limits": "There is no silicon channel, gate metal or fixed charge, and the layer was put at the interface by hand. The potentials have no explicit long-range electrostatics. PET-MAD's energies favour large dipoles more than r²SCAN's do, so it probably exaggerates differences between layers. The slab's free faces can set its gap. The melt's height is fixed by an assumed volume for each oxide, which the added thickness mostly repeats.", "note": "This is one small glass. Its step scatters from glass to glass by 0.6 to 1.2 V, depending on the layer, so only the mean of many is a prediction. A state's shares are as our DFT code divides it among the atoms, and another division would give other shares.", "caution": "Some of these results are doubtful; see the notes after them.", "zero_of_the_shifts": "The blank only adds HfO₂ to HfO₂, which should shift nothing, yet its vacuum step lies 0.26 ± 0.05 V from that of the stack with no layer, for an unknown cause. So the zero of these shifts is unsure by about that much, and those from the blank were mostly more negative than the measured ones.", "threshold_shift_of_all_cells_V": {"mean": -0.629, "standard_error": 0.072, "cells": 127, "mean_from_the_stack_with_no_layer": -0.373}, "r2SCAN": {"vacuum_step_hafnia_less_silica_eV": -0.722, "slab_gap_eV": 4.368, "highest_filled_state_shares": {"O": 0.93, "Si": 0.01, "Hf": 0.01, "La": 0.04, "Sm": 0.01}, "lowest_empty_state_shares": {"O": 0.4, "Si": 0.0, "Hf": 0.6, "La": 0.0, "Sm": 0.0}, "threshold_shift_V": -0.667, "largest_force_left_eV_per_angstrom": 0.062, "dopants": {"La": {"effective_coordination_number": 5.61, "oxygen_bond_angstrom": 2.445, "share_of_its_oxygens_on_Si": 0.55, "share_of_its_oxygens_on_Hf": 0.52}, "Sm": {"effective_coordination_number": 5.61, "oxygen_bond_angstrom": 2.348, "share_of_its_oxygens_on_Si": 0.58, "share_of_its_oxygens_on_Hf": 0.5}}, "Si_O_Si_bridges": 39, "oxygens_on_one_Si": 17, "O_O_bonds": 0}, "structure_from_the_learned_potentials": {"cell_angstrom": [10.5, 10.5, 30.0], "elements": "O O O Si O O Si Si O O O O O O Si O O Si Si O O O Si O O Si Si Si Si O O O Si Si O O O O O O O O O Si O Si O O O O O O Si Si Si O Si O Si O Si O O Si O Si Si O O O O O O O Hf O O O Hf O O O Hf O O O O Hf Hf Hf O Hf Hf Hf O Hf Hf O Hf O Hf Hf O O O Hf Hf O O O O O Hf O O O Hf O O O Hf Hf O Hf O Hf Hf O O O O O O O O O Hf O O O O O O O La O La O O La La La O La O Sm O Sm O O O O O O", "tags": "00101011101100111000011000001111010101111000110011001100011111110000110021212221121112122211212111211121221221111212221222212111111222112222121211111111111111111111", "positions_angstrom": [[1.993, 1.491, 9.07], [4.124, 2.274, 7.673], [2.251, 7.656, 12.357], [9.264, 4.665, 6.148], [8.661, 8.786, 10.09], [5.684, 2.677, 5.641], [5.643, 10.361, 9.37], [2.186, 6.223, 13.171], [8.103, 0.802, 10.551], [8.797, 4.752, 7.703], [4.222, 1.734, 15.957], [0.579, 5.66, 9.675], [2.145, 7.383, 8.133], [10.11, 0.345, 8.825], [7.386, 8.491, 11.058], [2.169, 10.207, 11.642], [6.841, 4.226, 12.159], [0.971, 0.713, 8.062], [4.201, 2.12, 6.067], [4.209, 0.537, 5.705], [8.827, 8.846, 6.158], [2.26, 0.384, 14.128], [8.732, 10.331, 9.486], [0.707, 1.694, 6.779], [6.186, 9.282, 6.138], [2.077, 8.446, 6.9], [9.853, 7.606, 6.468], [4.667, 9.713, 6.526], [7.361, 5.287, 11.112], [3.195, 3.464, 10.089], [6.639, 2.304, 14.772], [7.059, 6.908, 11.362], [0.854, 7.152, 9.097], [10.131, 4.548, 10.414], [7.365, 2.613, 7.772], [9.038, 5.405, 11.315], [4.688, 10.034, 8.114], [5.525, 1.264, 9.994], [7.746, 9.241, 12.471], [0.949, 8.301, 10.215], [1.852, 8.335, 16.743], [10.065, 7.369, 8.094], [2.804, 2.816, 5.494], [7.881, 3.848, 8.69], [6.926, 4.808, 9.58], [9.174, 9.712, 13.293], [1.689, 9.894, 7.505], [1.978, 3.761, 7.771], [0.672, 3.643, 11.214], [8.957, 8.831, 14.649], [3.549, 8.567, 6.225], [7.71, 10.076, 8.161], [2.929, 0.769, 12.668], [2.288, 3.619, 11.464], [2.926, 2.761, 8.64], [8.186, 3.61, 5.475], [1.425, 3.113, 6.386], [6.057, 9.101, 10.287], [7.722, 6.314, 16.619], [1.654, 6.1, 18.597], [5.732, 1.258, 15.584], [10.41, 8.952, 12.507], [3.208, 6.379, 14.379], [1.343, 8.809, 11.708], [9.304, 6.249, 5.732], [7.235, 2.443, 6.15], [7.643, 9.903, 6.551], [7.726, 0.898, 5.859], [9.13, 3.456, 9.7], [2.364, 2.308, 12.429], [0.268, 4.088, 5.815], [0.856, 7.983, 5.916], [8.34, 4.747, 24.472], [4.203, 8.3, 20.835], [1.796, 2.994, 24.096], [1.69, 1.106, 20.005], [8.338, 1.247, 24.468], [0.325, 9.995, 22.711], [9.711, 8.244, 22.997], [4.216, 4.62, 20.716], [6.758, 9.835, 19.13], [0.323, 2.996, 22.709], [5.311, 8.352, 19.02], [0.631, 6.009, 13.607], [1.714, 4.698, 20.749], [3.048, 10.002, 22.513], [4.196, 2.697, 18.877], [1.797, 9.995, 24.098], [1.797, 6.493, 24.092], [7.048, 6.494, 24.1], [5.609, 10.286, 14.933], [2.852, 2.89, 20.395], [4.463, 8.247, 22.995], [2.845, 10.002, 20.427], [3.091, 8.247, 24.464], [8.407, 10.142, 20.358], [8.248, 6.39, 20.434], [5.101, 8.318, 17.004], [7.044, 2.994, 24.097], [6.81, 5.364, 17.574], [8.106, 2.999, 20.404], [0.242, 1.449, 18.324], [0.648, 1.246, 24.524], [1.605, 3.21, 18.569], [3.091, 4.744, 24.463], [9.711, 1.245, 22.997], [2.93, 2.936, 16.92], [5.9, 8.248, 24.525], [5.573, 2.994, 22.707], [1.709, 3.454, 15.543], [1.767, 8.329, 20.071], [2.696, 5.001, 12.178], [5.654, 1.142, 19.123], [3.05, 6.496, 22.509], [4.218, 4.461, 17.165], [5.576, 6.496, 22.71], [4.458, 1.244, 22.997], [0.65, 4.748, 24.522], [6.72, 7.354, 19.881], [8.299, 9.995, 22.514], [7.046, 9.995, 24.097], [9.709, 4.745, 22.997], [8.341, 8.245, 24.47], [5.4, 4.591, 18.952], [0.65, 8.242, 24.523], [2.817, 6.495, 20.305], [0.33, 4.684, 19.304], [6.981, 4.736, 20.407], [8.853, 5.314, 15.942], [4.202, 1.224, 20.899], [9.515, 4.621, 20.934], [8.298, 6.495, 22.514], [0.325, 6.494, 22.703], [5.899, 4.745, 24.522], [6.985, 1.276, 20.625], [1.748, 1.041, 16.991], [4.462, 4.745, 22.993], [5.897, 1.244, 24.523], [3.044, 2.99, 22.51], [3.09, 1.246, 24.472], [9.5, 6.112, 18.885], [8.295, 2.998, 22.513], [4.093, 10.142, 18.809], [5.577, 9.996, 22.704], [6.566, 1.772, 12.143], [9.473, 3.09, 18.808], [7.949, 3.145, 16.658], [9.768, 1.761, 16.536], [6.434, 0.968, 17.061], [0.116, 8.075, 18.184], [9.025, 6.497, 13.815], [3.368, 6.502, 16.55], [8.285, 7.697, 17.292], [3.299, 9.915, 16.067], [4.313, 6.489, 18.925], [7.073, 9.021, 15.978], [9.692, 10.276, 18.734], [0.629, 1.729, 14.804], [9.483, 1.316, 20.879], [6.988, 6.918, 15.277], [6.72, 2.921, 18.739], [9.396, 0.769, 13.547], [4.514, 0.842, 12.575], [9.25, 8.286, 20.801]]}, "structure_after_r2SCAN": {"cell_angstrom": [10.5, 10.5, 30.0], "elements": "O O O Si O O Si Si O O O O O O Si O O Si Si O O O Si O O Si Si Si Si O O O Si Si O O O O O O O O O Si O Si O O O O O O Si Si Si O Si O Si O Si O O Si O Si Si O O O O O O O Hf O O O Hf O O O Hf O O O O Hf Hf Hf O Hf Hf Hf O Hf Hf O Hf O Hf Hf O O O Hf Hf O O O O O Hf O O O Hf O O O Hf Hf O Hf O Hf Hf O O O O O O O O O Hf O O O O O O O La O La O O La La La O La O Sm O Sm O O O O O O", "tags": "00101011101100111000011000001111010101111000110011001100011111110000110021212221121112122211212111211121221221111212221222212111111222112222121211111111111111111111", "positions_angstrom": [[1.993, 1.491, 9.07], [4.124, 2.274, 7.673], [2.231, 7.442, 12.257], [9.264, 4.665, 6.148], [8.663, 8.758, 10.051], [5.684, 2.677, 5.641], [5.639, 10.339, 9.377], [2.285, 6.101, 13.212], [8.144, 0.791, 10.546], [8.797, 4.752, 7.703], [4.297, 0.772, 15.788], [0.637, 5.633, 9.646], [2.145, 7.383, 8.133], [10.11, 0.345, 8.825], [7.402, 8.444, 11.03], [2.302, 10.008, 11.487], [7.01, 4.2, 12.218], [0.971, 0.713, 8.062], [4.201, 2.12, 6.067], [4.209, 0.537, 5.705], [8.827, 8.846, 6.158], [2.369, -0.027, 13.951], [8.743, 10.307, 9.479], [0.707, 1.694, 6.779], [6.186, 9.282, 6.138], [2.077, 8.446, 6.9], [9.853, 7.606, 6.468], [4.667, 9.713, 6.526], [7.418, 5.259, 11.118], [3.207, 3.427, 10.108], [6.675, 1.487, 14.64], [7.08, 6.863, 11.303], [0.854, 7.152, 9.097], [10.192, 4.519, 10.378], [7.365, 2.613, 7.772], [9.104, 5.396, 11.263], [4.688, 10.034, 8.114], [5.549, 1.251, 9.979], [7.776, 9.191, 12.42], [0.892, 8.278, 10.204], [2.137, 7.426, 16.814], [10.065, 7.369, 8.094], [2.804, 2.816, 5.494], [7.881, 3.848, 8.69], [6.927, 4.759, 9.612], [9.173, 9.448, 13.324], [1.689, 9.894, 7.505], [1.978, 3.761, 7.771], [0.717, 3.63, 11.234], [8.937, 8.398, 14.548], [3.549, 8.567, 6.225], [7.71, 10.076, 8.161], [3.022, 0.544, 12.556], [2.325, 3.485, 11.507], [2.926, 2.761, 8.64], [8.186, 3.61, 5.475], [1.425, 3.113, 6.386], [6.067, 9.071, 10.273], [7.952, 5.392, 16.502], [1.873, 5.086, 18.534], [5.804, 0.359, 15.393], [10.494, 8.851, 12.53], [3.321, 6.495, 14.383], [1.375, 8.684, 11.687], [9.304, 6.249, 5.732], [7.235, 2.443, 6.15], [7.643, 9.903, 6.551], [7.726, 0.898, 5.859], [9.174, 3.446, 9.663], [2.379, 2.084, 12.367], [0.268, 4.088, 5.815], [0.856, 7.983, 5.916], [8.541, 3.726, 24.383], [4.413, 7.276, 20.756], [1.996, 1.974, 24.007], [1.899, 0.085, 19.909], [8.538, 0.227, 24.379], [0.525, 8.975, 22.622], [9.911, 7.224, 22.909], [4.42, 3.618, 20.622], [6.99, 8.862, 18.801], [0.523, 1.976, 22.62], [5.452, 7.363, 18.902], [0.799, 5.776, 13.756], [1.907, 3.698, 20.709], [3.248, 8.982, 22.424], [4.375, 1.709, 18.782], [1.997, 8.975, 24.01], [1.997, 5.473, 24.003], [7.248, 5.474, 24.011], [5.709, 9.363, 14.802], [3.043, 1.879, 20.323], [4.663, 7.226, 22.906], [3.046, 8.994, 20.358], [3.291, 7.226, 24.376], [8.604, 9.13, 20.218], [8.427, 5.414, 20.342], [5.215, 7.341, 16.918], [7.244, 1.974, 24.008], [7.093, 4.478, 17.54], [8.299, 1.993, 20.322], [0.446, 0.502, 18.2], [0.848, 0.225, 24.436], [1.808, 2.212, 18.55], [3.291, 3.724, 24.374], [9.911, 0.225, 22.908], [3.214, 1.984, 16.932], [6.1, 7.228, 24.436], [5.773, 1.973, 22.618], [2.082, 3.002, 15.739], [1.975, 7.308, 20.065], [2.814, 4.783, 12.347], [5.837, 0.146, 19.012], [3.25, 5.476, 22.42], [4.594, 3.476, 17.052], [5.776, 5.476, 22.621], [4.658, 0.224, 22.908], [0.85, 3.727, 24.433], [6.963, 6.475, 19.761], [8.499, 8.975, 22.425], [7.246, 8.975, 24.008], [9.909, 3.725, 22.908], [8.541, 7.225, 24.381], [5.625, 3.644, 18.869], [0.85, 7.222, 24.434], [3.025, 5.483, 20.242], [0.522, 3.688, 19.26], [7.185, 3.766, 20.322], [8.967, 4.349, 15.717], [4.41, 0.239, 20.816], [9.699, 3.62, 20.86], [8.498, 5.475, 22.425], [0.526, 5.474, 22.614], [6.099, 3.724, 24.433], [7.18, 0.22, 20.491], [1.9, 0.226, 16.792], [4.662, 3.724, 22.904], [6.097, 0.224, 24.434], [3.244, 1.97, 22.421], [3.29, 0.226, 24.384], [9.716, 5.13, 18.832], [8.495, 1.978, 22.424], [4.317, 9.155, 18.783], [5.777, 8.976, 22.615], [6.65, 1.663, 12.136], [9.675, 2.106, 18.776], [8.04, 2.238, 16.551], [9.925, 0.967, 16.499], [6.548, 0.13, 16.875], [0.361, 7.1, 18.19], [9.098, 6.028, 13.831], [3.401, 5.43, 16.471], [8.702, 6.724, 17.091], [3.366, 8.862, 15.582], [4.5, 5.492, 18.82], [7.23, 8.303, 16.201], [9.893, 9.312, 18.608], [0.8, 1.328, 14.774], [9.657, 0.284, 20.792], [7.176, 6.114, 15.248], [6.91, 1.945, 18.679], [9.412, 0.49, 13.652], [4.6, 0.664, 12.533], [9.47, 7.295, 20.699]]}, "notes_on_the_results": {"known_limit": "Where our DFT code holds a lanthanide's 4f shell in the core, it uses pslibrary's PAW files with an added f projector. That projector was set by agreement with VASP, so a repeat in VASP isn't wholly independent. "}, "run_times": ["melt and quench of 2 cells with the learned potential PET-MAD, 64 runs (164 atoms): 2,258 to 6,462 s each on 4 vCPUs (AMD EPYC, Intel Xeon).", "r²SCAN relaxation in our DFT code, 128 runs (164 atoms): 135 to 974 s each on 16 vCPUs (AMD EPYC, Intel Xeon).", "HSE06 single point in our DFT code, 4 runs (164 atoms): 419 to 680 s each on 16 vCPUs (AMD EPYC, Intel Xeon)."]}